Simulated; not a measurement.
{"formula": "Ba2ScGaTe5", "space_group": "Cmc2_1", "property": "Bader charges", "method": {"name": "r²SCAN+rVV10, with Bader's analysis of the density", "program": "our DFT code", "known_error": "In our tests on over 100 crystals, our DFT code's and VASP's mean charges of an element differed by 0.01 e in the median, and by about 0.3 e at most, in perchlorates, where our DFT code's match a calculation with all the electrons."}, "notes": ["Sites are numbered by element in the order of the structure's list, and are given only where an element's atoms differ by 0.05 e or more.", "A Bader charge is not an oxidation state: in a salt it's usually smaller, and in an alloy it also counts how the atoms share the space.", "Our own script averages the atoms' charges, and gives any maximum of the density on a bond between two like atoms of a non-metal or metalloid to those atoms.", "The values leave out spin–orbit coupling.", "The remaining notes are on the crystal's structure and ground state.", "Without spin–orbit coupling, a narrow gap in r²SCAN+rVV10 of a compound of Sb, Te, Hg or Tl can be too wide as well as too narrow.", "With spin–orbit coupling a gap in r²SCAN+rVV10 is usually too narrow, so it needn't be nearer the real one than the gap without."], "structure": {"cell": {"a": 4.399, "b": 19.975, "c": 14.022}, "sites": [["Ba", "4a", 0, 0.1223, 0], ["Ba", "4a", 0, 0.13, 0.3682], ["Sc", "4a", 0, 0.2064, 0.6649], ["Ga", "4a", 0, 0.4392, 0.259], ["Te", "4a", 0, 0.0497, 0.6491], ["Te", "4a", 0, 0.2957, 0.029], ["Te", "4a", 0, 0.3101, 0.3124], ["Te", "4a", 0, 0.348, 0.6824], ["Te", "4a", 0, 0.5016, 0.4194]], "relaxed_in": "r²SCAN+rVV10", "starting_structure": "a calculated one from the Alexandria database"}, "values": {"mean_charges_e": {"Ba": 1.4, "Sc": 1.71, "Ga": 0.68, "Te": -1.04}, "charges_of_unlike_sites_e": {"Te1": -0.69, "Te2": -1.22, "Te3": -1.08, "Te4": -1.25, "Te5": -0.94}, "mean_basin_volumes_Å3": {"Ba": 28.2, "Sc": 12.2, "Ga": 17.9, "Te": 44.3}}, "ground_state": {"method": "r²SCAN+rVV10", "program": "our DFT code", "energy_above_hull_meV_per_atom": 6, "magnetic_order": "none"}, "run_times": {"this_property": ["Our DFT code, r²SCAN+rVV10 single point with Bader charges (18 atoms, 80 k-points): 45 s on 16 vCPUs (AMD EPYC)."]}}